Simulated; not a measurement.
{"title": "A matched pair for the selective deposition of Ru: Ru(EtCp)₂, with aniline as the inhibitor, on O-covered Ru and on SiOCH", "precursor": "Ru(EtCp)₂ [bis(ethylcyclopentadienyl)ruthenium]", "inhibitor": "aniline", "series": ["Selective deposition: Ru(EtCp)₂ [bis(ethylcyclopentadienyl)ruthenium], after aniline, on two surfaces. The first is each member in turn, and the second is methylated amorphous SiO₂ (a model of SiOCH), with 2.8 Si–CH₃ and 1.4 OH per nm²"], "method": "Plane-wave PAW DFT, on periodic slabs. Learned potentials quenched any glass and proposed the poses and paths, and r²SCAN+rVV10 refined the lowest, so it gives the structures, bond lengths and charges. The other functionals' energies are single points on those structures, with hybrids only where the slab has a gap. A lower pose or path may exist, and only a few sorts of first reaction were searched. On a layer those were up to three sorts at what is left of the surface, and one attack on the inhibitor.", "known_errors": "Such calculations failed our test of whether they predict a measured selectivity. A kinetic rule, which we fixed beforehand, turned their energies into a call of growth on one surface, on the other, or with no selectivity. It was right for 22 of 50 published cases (44%), where always saying “no selectivity” is right for 25. Of the 25 selective cases it got 6 and had 3 backwards, and it called 9 of the other 25 selective. Where all the functionals agreed it was right for 19 of 38. On 24 further cases it got 11, as does that same guess. This tests the slabs, the energies and that rule together, and says nothing of any one energy's accuracy. The simpler comparisons of rates that are given here weren't tested themselves, and neither they nor the methods' agreement should be read as a forecast of whether or where a film grows. Each surface is one small, ideal patch, which is taken to stay as it is. A rate is that of the most reactive site that was found, however scarce, so a face with few such sites can seem as reactive as one with many. Steps, grain boundaries, dirt, later reactions, the precursor's decomposition in the gas and the growth of nuclei are left out, so a ratio of first steps' rates isn't a film's selectivity. This method's transition states missed our check against measurements: r²SCAN+rVV10 put 18 of 19, mostly of small molecules on silicon and metals, lower against the gas than experiments do, and was off by 0.38 eV on average (76% of their mean size, or 3.7 decades in a rate at 250 °C), and rev-vdW-DF2 by 0.30 eV (59%). A second check judged r²SCAN+rVV10's mean errors by pass marks that we fixed beforehand. Its measurements are mostly of small molecules, and its desorptions mostly of weakly bound ones, near 200 K. The 55 free-energy barriers to desorption from metals were 22% off, mostly too high, which passes, but is no better than guessing one value for all (rev-vdW-DF2 was 30% off, mostly too low, and misses). Without Au and Ag r²SCAN+rVV10's error is 32%, which would miss. The 31 on bare oxides and graphite were 18% off, which passes (rev-vdW-DF2 was 29% off, and misses). The 20 prefactors of desorption were 1.5 decades off, mostly too high, which only just passes, but is no better than guessing one value for all. The 16 free-energy barriers to a first reaction on metals were 26% off, mostly too low, which misses (rev-vdW-DF2 was 26% off, mostly too low, and misses). The 14 free-energy barriers to a layer's decomposition on metals were 51% off, mostly too high, which misses, and is no better than guessing one value for all (rev-vdW-DF2 was 50% off, and misses). The worst was four times too high, in a perfect layer that left its fragments no free site, and 3 more layers gave no value. The 10 chances that a precursor reacts at a collision were 4.2 decades off, too high in 8, which misses, and is no better than guessing one value for all (rev-vdW-DF2 was 4.0 decades off, too high in 8, and misses). About half of those references are our estimates from the dose that saturates a face, whereas the calculation is for its best site. The 12 chances that H₂ or CH₄ reacts at a collision with a metal were 1.6 decades off, too high in 12, which passes (rev-vdW-DF2 was 1.0 decades off, too high in 10, and passes). The 43 full layers' densities were 27% off, which misses. On metals the outcome was right for 42 of 43 molecules that react on heating, and 18 of 27 that leave whole, which misses. Another 5 of its slowest cases hadn't ended. No rate was checked for a precursor of Mo, Ru or Hf, on a native oxide, or for any precursor on a layer. The SiOCH slab may not be in its lowest form. ", "definitions": "Energies are electronic ones, in eV, with no zero-point term. A binding energy, a top and a reaction energy count from the surface and the molecule apart, and are negative where they lie lower. A reaction's top is its highest saddle, or what stands in for one, and its products may lie higher still. Its barrier is that top above the whole molecule's bound state, as it's given. No barrier was searched between that state and the gas or a path's start, so the desorption barrier is taken as the binding's size. A reaction's values are those of the site where its path was followed, and its product may lie lower at another. A table of the fastest reaction's rates takes each method's own fastest at each temperature. But on a layer each reaction's way in from the gas was followed too, and gives the top where it's the harder step. A star marks what is bound to the surface, and ·H a molecule or ligand that has taken up a hydrogen.", "rates": {"about": "Rates are by transition-state theory, from each named method's energies on r²SCAN+rVV10's structures, with a value for each temperature. The spread is the range of the methods' logarithms. rev-vdW-DF2 and optB88-vdW are close kin, so their agreement shows little. Gases are ideal, with their translation, rigid rotation, symmetry number and spin. Calculated vibrations are r²SCAN+rVV10's harmonic ones, of the whole molecule and of the surface's light atoms that it engages. A small imaginary one counts as real, and any under 50 cm⁻¹ is raised to that. Estimated vibrations come from a rule of ours, which turns a gas's rigid motions into soft vibrations and is fitted to calculated ones, so their prefactors are only typical ones. On 919 calculated states, most of them outside that fit, it misses the free energy's thermal part by 12% on average (about 13-fold in a rate at 280 °C), and by far more with bulky ligands, so it's shifted to match a like calculated state where there is one. For a bulky precursor that is bonded or reacting on an insulator's layer, that shift instead comes from fits of ours to how tightly its structure is held, made on about 4,000 calculated states. With each face left out in turn, they miss those states' thermal part by 5% on average (about threefold in a rate at 250 °C). They're less sure in the most crowded states, and at a top that is no saddle. On a conductor's layer the same fits are used, and are less sure, since they were made on insulators. They're corrected there by half of their mean miss on the clean face, for that precursor or else for others. Every site is taken to cover 0.2 nm², to match the calculated one, to ignore its neighbours and to trap each molecule that strikes it while it's empty. Desorption follows from that by detailed balance. “At once” marks a constant over kT/h, about 10¹³ s⁻¹, where this theory fails and no spread is given. A reaction's rate is how fast an unreacted site is converted for good, if that were its only reaction. A product can fall back until its by-product leaves, or until a further step uses it up, which is assumed to take a second. Only the time that a site spends unreacted is counted, so a rate can exceed that step's. An H atom that splits off an arriving molecule on a metal is assumed not to return. The rate includes the wait for a molecule, so it can't exceed the collisions, and methods that all reach that limit may still differ on the barrier. Tunnelling, other conformers and a weakly bound molecule's free gliding are left out, so the spread isn't the whole error. These are single steps on an ideal face, and not rates of growth.", "celsius": [150, 250, 350], "pressures_Pa": {"precursor": 10, "inhibitor": 100}}, "surfaces": {"O-covered Ru": {"is": "Ru(0001), with a quarter layer of O in hcp hollows (2×2)", "work_function_eV": {"r²SCAN+rVV10": 5.29}}, "SiOCH": {"is": "methylated amorphous SiO₂ (a model of SiOCH), with 2.8 Si–CH₃ and 1.4 OH per nm²", "note": "This is one patch of 1.5 nm² of one glass, whose sites differ from each other and from other patches'. It has strained small rings, and hollows about 5 Å deep. Its methyls are all on top, where a real low-k film also has them inside, and often pores.", "slab's_band_edges_from_the_vacuum_eV": {"r²SCAN+rVV10": {"highest_filled": -7.73, "lowest_empty": -1.43}, "HSE06-D3(BJ)": {"highest_filled": -8.57, "lowest_empty": -1.24}}}}, "precursor_on_the_clean_surfaces": {"O-covered Ru": {"cell": "1.01 nm², 68 atoms before the gas, 3×3 k-points and 540 eV", "doubts": ["Some of these results are doubtful; see the notes after them."], "whole_molecule": {"held_by": "1 bond between its C and the face's Ru", "shortest_distances_Å": {"its C to the face's Ru": 2.44}, "bader_charge_of_the_bound_molecule_e": 0.11, "binding_energy_eV": {"r²SCAN+rVV10": -1.51, "rev-vdW-DF2": -1.2, "optB88-vdW": -1.4, "spread": "0.31 eV (21%)"}, "vibrations": "calculated"}, "fastest_reaction_by_r²SCAN+rVV10_at_250_C": {"equation": "Ru(EtCp)₂ → C₁₄H₁₇Ru* + H*, by C–H scission, on the face's metal atoms", "doubts": ["Some of these results are doubtful; see the notes after them."], "sort": "scission of one of its C–H bonds on the face's metal atoms", "lengths_at_its_top_Å": {"C–H, parting": 1.66}, "bader_charge_of_the_gas's_atoms_at_its_end_e": -0.33, "top_eV": {"r²SCAN+rVV10": -1.1, "rev-vdW-DF2": -0.81, "optB88-vdW": -0.94, "spread": "0.29 eV (26%)"}, "reaction_energy_eV": {"r²SCAN+rVV10": -1.49, "rev-vdW-DF2": -1.12, "optB88-vdW": -1.24, "spread": "0.37 eV (25%)"}, "vibrations": "calculated", "log10_prefactor_per_second_at_250_C": 13.7, "notes_on_the_results": {"doubts": ["By r²SCAN+rVV10 at 250 °C its H could return within a second, so its rate holds only if that H is carried off.", "Its reaction energy is that of a lower form of the product, to which no way was calculated."]}}, "log10_rate_of_the_fastest_reaction_per_site_per_second": {"r²SCAN+rVV10": [4.2, 4.1, 4.1], "rev-vdW-DF2": [4.2, 4.1, 4.1], "optB88-vdW": [4.2, 4.1, 4.1], "spread": [0.0, 0.0, 0.0]}, "other_reactions": [{"equation": "Ru(EtCp)₂ → C₁₄H₁₇Ru* + H*, by C–H scission, with the H going to the face's O", "doubts": ["Some of these results are doubtful; see the notes after them."], "r²SCAN+rVV10": {"top_eV": -0.81, "reaction_energy_eV": -1.55}, "notes_on_the_results": {"doubts": ["At 250 °C its product mostly falls back.", "A stretch of its way has no located saddle, and a higher one may lie there.", "One of its bonds parts where no saddle was located, so its saddle is that of another stage.", "Its reaction energy is that of a lower form of the product, to which no way was calculated."]}}, {"equation": "Ru(EtCp)₂ → Ru(EtCp)* + EtCp*", "doubts": ["Some of these results are doubtful; see the notes after them."], "r²SCAN+rVV10": {"reaction_energy_eV": -1.89}, "notes_on_the_results": {"doubts": ["Its top is a saddle that a separate search of ours found, and wasn't converged again here.", "Its reaction energy is that of a lower form of the product, to which no way was calculated."]}}], "notes_on_the_results": {"doubts": ["The bound molecule comes within 2.4 Å of its periodic image, so its energy includes that contact."]}}, "SiOCH": {"cell": "1.45 nm², 109 atoms before the gas, 1×1 k-points and 540 eV", "whole_molecule": {"held_by": "no bond or hydrogen bond, going by distances", "shortest_distances_Å": {"its C to the face's H": 2.1}, "bader_charge_of_the_bound_molecule_e": 0.03, "binding_energy_eV": {"r²SCAN+rVV10": -0.84, "rev-vdW-DF2": -0.77, "optB88-vdW": -1.1, "HSE06-D3(BJ)": -0.97, "ωB97M-V": -0.9, "spread": "0.33 eV (39%)"}, "vibrations": "calculated", "desorption": {"log10_prefactor_per_second_at_250_C": 17.3, "log10_rate_constant_per_second": {"r²SCAN+rVV10": [8.6, 10.3, 11.4], "rev-vdW-DF2": [9.3, 10.9, 11.9], "optB88-vdW": [5.5, 7.8, 9.3], "HSE06-D3(BJ)": [7.0, 9.0, 10.3], "ωB97M-V": [7.8, 9.6, 10.8], "spread": [3.8, 3.1, 2.6]}}}, "fastest_reaction_by_r²SCAN+rVV10_at_250_C": {"equation": "O–H* + Ru(EtCp)₂ → O–Ru(EtCp)* + EtCpH", "doubts": ["Some of these results are doubtful; see the notes after them."], "sort": "exchange of its EtCp with the face's O–H", "lengths_at_its_top_Å": {"O–H, parting": 1.24, "H–C, forming": 1.35, "Ru–O, forming": 2.17}, "top_eV": {"r²SCAN+rVV10": 1.18, "rev-vdW-DF2": 1.2, "optB88-vdW": 0.81, "HSE06-D3(BJ)": 1.24, "ωB97M-V": 1.44, "spread": "0.63 eV (53%)"}, "reaction_energy_with_the_by_product_in_the_gas_eV": {"r²SCAN+rVV10": 1.98, "rev-vdW-DF2": 1.89, "optB88-vdW": 1.57, "HSE06-D3(BJ)": 1.96, "ωB97M-V": 2.02, "spread": "0.45 eV (23%)"}, "desorption_barrier_of_the_by_product_eV": {"r²SCAN+rVV10": 1.73, "rev-vdW-DF2": 1.62, "optB88-vdW": 1.71, "HSE06-D3(BJ)": 1.57, "ωB97M-V": 1.57, "spread": "0.16 eV (9%)"}, "vibrations": "calculated", "log10_prefactor_per_second_at_250_C": 12.2, "notes_on_the_results": {"doubts": ["A stretch of its way has no located saddle, and a higher one may lie there."]}}, "log10_rate_of_the_fastest_reaction_per_site_per_second": {"r²SCAN+rVV10": [-18.6, -14.5, -11.5], "rev-vdW-DF2": [-17.8, -13.6, -10.9], "optB88-vdW": [-13.9, -10.6, -8.3], "HSE06-D3(BJ)": [-18.7, -14.3, -11.4], "ωB97M-V": [-19.5, -15.1, -12.5], "spread": [5.6, 4.5, 4.2]}}}, "inhibitor_on_the_clean_surfaces": {"O-covered Ru": {"cell": "1.01 nm², 68 atoms before the gas, 3×3 k-points and 540 eV", "whole_molecule": {"held_by": "1 bond between its N and the face's Ru", "shortest_distances_Å": {"its N to the face's Ru": 2.24}, "bader_charge_of_the_bound_molecule_e": 0.17, "binding_energy_eV": {"r²SCAN+rVV10": -1.77, "rev-vdW-DF2": -1.55, "optB88-vdW": -1.64, "spread": "0.22 eV (12%)"}, "vibrations": "calculated", "desorption": {"log10_prefactor_per_second_at_250_C": 17.9, "log10_rate_constant_per_second": {"r²SCAN+rVV10": [-1.8, 2.0, 4.5], "rev-vdW-DF2": [0.9, 4.2, 6.4], "optB88-vdW": [-0.2, 3.2, 5.6], "spread": [2.7, 2.2, 1.9]}}}, "fastest_reaction_by_r²SCAN+rVV10_at_250_C": {"equation": "aniline → NHPh* + H*, by N–H scission, with the H going to the face's O", "doubts": ["Some of these results are doubtful; see the notes after them."], "sort": "scission of its N–H bond at the face's O", "lengths_at_its_top_Å": {"N–H, parting": 3.76, "H–O, forming": 0.96}, "bader_charge_of_the_gas's_atoms_at_its_end_e": 0.28, "barrier_eV": {"r²SCAN+rVV10": 0.93, "rev-vdW-DF2": 0.91, "optB88-vdW": 0.99, "spread": "0.08 eV (9%)"}, "top_eV": {"r²SCAN+rVV10": -0.85, "rev-vdW-DF2": -0.64, "optB88-vdW": -0.65, "spread": "0.21 eV (25%)"}, "vibrations": "calculated and estimated", "log10_prefactor_per_second_at_250_C": 12.6, "notes_on_the_results": {"doubts": ["By r²SCAN+rVV10 at 250 °C its H could return within a second, so its rate holds only if that H is carried off.", "Its saddle is very loose, or another motion's."]}}, "log10_rate_of_the_fastest_reaction_per_site_per_second": {"r²SCAN+rVV10": [2.7, 4.5, 5.2], "rev-vdW-DF2": [3.0, 4.7, 4.8], "optB88-vdW": [1.9, 3.9, 4.8], "spread": [1.1, 0.8, 0.4]}, "other_reactions": [{"equation": "aniline → C₆H₆N* + H*, by C–H scission, on the face's metal atoms", "doubts": ["Some of these results are doubtful; see the notes after them."], "r²SCAN+rVV10": {"top_eV": -0.71}, "notes_on_the_results": {"doubts": ["Its reaction energy is that of a lower form of the product, to which no way was calculated."]}}, {"equation": "aniline → C₆H₇N*, with new covalent bonds", "doubts": ["Some of these results are doubtful; see the notes after them."], "notes_on_the_results": {"doubts": ["At 250 °C its product mostly falls back.", "Its reaction energy is that of a lower form of the product, to which no way was calculated."]}}, {"equation": "aniline → NHPh* + H*, by N–H scission, on the face's metal atoms", "r²SCAN+rVV10": {"top_eV": -0.28}}]}, "SiOCH": {"cell": "1.45 nm², 109 atoms before the gas, 1×1 k-points and 540 eV", "whole_molecule": {"held_by": "1 hydrogen bond between its N and the face's H and 1 hydrogen bond between its H and the face's O", "shortest_distances_Å": {"its N to the face's H": 1.87, "its H to the face's O": 2.24}, "bader_charge_of_the_bound_molecule_e": 0.06, "binding_energy_eV": {"r²SCAN+rVV10": -0.93, "rev-vdW-DF2": -0.91, "optB88-vdW": -1.13, "HSE06-D3(BJ)": -1.05, "ωB97M-V": -0.98, "spread": "0.22 eV (24%)"}, "vibrations": "calculated", "desorption": {"log10_prefactor_per_second_at_250_C": 17.6, "log10_rate_constant_per_second": {"r²SCAN+rVV10": [7.8, 9.7, 10.9], "rev-vdW-DF2": [8.1, 9.9, 11.1], "optB88-vdW": [5.4, 7.8, 9.3], "HSE06-D3(BJ)": [6.3, 8.5, 9.9], "ωB97M-V": [7.2, 9.2, 10.5], "spread": [2.7, 2.1, 1.8]}}}, "fastest_reaction_by_r²SCAN+rVV10_at_250_C": {"equation": "aniline → NHPh* + H*, by N–H scission, opening one of the face's Si–O bonds", "doubts": ["Some of these results are doubtful; see the notes after them."], "sort": "scission of its N–H bond", "lengths_at_its_top_Å": {"N–H, parting": 1.48, "O–Si, parting": 1.95, "H–O, forming": 1.08, "N–Si, forming": 1.84}, "bader_charge_of_the_gas's_atoms_at_its_end_e": -0.11, "barrier_eV": {"r²SCAN+rVV10": 1.51, "rev-vdW-DF2": 1.56, "optB88-vdW": 1.6, "HSE06-D3(BJ)": 1.48, "ωB97M-V": 1.52, "spread": "0.12 eV (8%)"}, "top_eV": {"r²SCAN+rVV10": 0.58, "rev-vdW-DF2": 0.65, "optB88-vdW": 0.48, "HSE06-D3(BJ)": 0.43, "ωB97M-V": 0.53, "spread": "0.22 eV (38%)"}, "vibrations": "calculated", "log10_prefactor_per_second_at_250_C": 12.2, "notes_on_the_results": {"doubts": ["By r²SCAN+rVV10 at 250 °C its product mostly falls back, so its rate rests on the assumed further step, and would be higher if that is quicker."]}}, "log10_rate_of_the_fastest_reaction_per_site_per_second": {"r²SCAN+rVV10": [-7.3, -8.1, -7.2], "rev-vdW-DF2": [-9.6, -8.7, -7.4], "optB88-vdW": [-7.5, -7.0, -5.9], "HSE06-D3(BJ)": [-6.1, -7.3, -6.7], "ωB97M-V": [-6.7, -7.5, -7.1], "spread": [3.5, 1.7, 1.5]}, "other_reactions": [{"equation": "OH* + aniline → NHPh* + H₂O", "r²SCAN+rVV10": {"top_eV": 0.83, "reaction_energy_with_the_by_product_in_the_gas_eV": 0.24}}]}}, "inhibitor_layers": {"O-covered Ru": {"form": "a layer of C₆H₆N from aniline, held by N–Ru and C–Ru bonds (aniline → C₆H₆N* + ½ H₂)", "molecules_in_the_cell": 7, "molecules_per_nm2": 4.0, "height_Å": 4.9, "bonds_to_the_face": {"N–Ru": {"for_each_molecule": 2.0, "mean_Å": 2.13}, "C–Ru": {"for_each_molecule": 0.6, "mean_Å": 2.5}}, "share_of_the_face_hidden_from_above": 0.94, "widest_opening_from_above_Å": 1.1, "widest_opening_with_one_missing_Å": 4.4, "energy_of_adding_the_first_eV": {"r²SCAN+rVV10": -1.16, "rev-vdW-DF2": -0.96, "optB88-vdW": -0.98, "spread": "0.20 eV (17%)"}}, "SiOCH": {"form": "a layer of C₆H₆N and H from aniline, held by N–Si bonds, in which each molecule has opened one of the face's own bonds (aniline → C₆H₆N* + H*)", "doubts": ["Some of these results are doubtful; see the notes after them."], "height_Å": 5.3, "bonds_to_the_face": {"N–Si": {"for_each_molecule": 1.0, "mean_Å": 1.73}}, "hydrogen_bonds": {"the face's O–H to its N": {"for_each_molecule": 0.2, "mean_Å": 1.81}}, "share_of_the_face_hidden_from_above": 0.88, "widest_opening_from_above_Å": 2.2, "widest_opening_with_one_missing_Å": 3.1, "face's_protons_left_in_the_cell": {"O–H": 8}, "energy_of_adding_the_first_eV": {"r²SCAN+rVV10": -0.95, "rev-vdW-DF2": -0.88, "optB88-vdW": -1.04, "HSE06-D3(BJ)": -1.04, "ωB97M-V": -0.98, "spread": "0.16 eV (17%)"}, "notes_on_the_results": {"doubts": ["By r²SCAN+rVV10 this form wouldn't be taken up in 100 s at 100 Pa and then stay for a second, between 100 and 300 °C, so the layer may not form.", "Its first molecule's energy is -0.95 eV in r²SCAN+rVV10, where the separate calculation of its reactions on the clean face gave -0.54, at another site or in another pose or cell.", "The layer with a hole lies 0.5 eV above the best packing of as many molecules, and one of its face's atoms is 3.3 Å from its place on the clean face. So the hole may be more reactive than a site that was never filled."]}}}, "precursor_on_a_full_layer": {"O-covered Ru": {"cell": "1.76 nm², with 210 atoms in the slab and its layer, 2×2 k-points and a cutoff of 540 eV", "not_searched": ["The clean face's reaction Ru(EtCp)₂ → Ru(EtCp)* + EtCp* wasn't searched here."], "whole_molecule": {"held_by": "no bond or hydrogen bond, going by distances", "shortest_distances_Å": {"its H to an inhibitor's C": 2.59}, "height_of_its_Ru_above_the_undisturbed_layer's_highest_heavy_atom_Å": 2.2, "bader_charge_of_the_bound_molecule_e": 0.0, "binding_energy_eV": {"r²SCAN+rVV10": -0.71, "rev-vdW-DF2": -0.6, "optB88-vdW": -0.85, "spread": "0.25 eV (35%)"}, "vibrations": "estimated", "desorption": {"log10_prefactor_per_second_at_250_C": 18.2, "log10_rate_constant_per_second": {"r²SCAN+rVV10": [11.1, 12.5, "at once"], "rev-vdW-DF2": [12.4, "at once", "at once"], "optB88-vdW": [9.4, 11.1, 12.3], "spread": [3.0, null, null]}}}, "fastest_reaction_by_r²SCAN+rVV10_at_250_C": {"equation": "Ru(EtCp)₂ → C₁₄H₁₇Ru* + H*, by C–H scission, on the face's metal atoms", "doubts": ["Some of these results are doubtful; see the notes after them."], "sort": "scission of one of its C–H bonds on the face's metal atoms", "lengths_at_its_top_Å": {"C–H, parting": 1.5}, "barrier_eV": {"r²SCAN+rVV10": 2.05, "rev-vdW-DF2": 2.16, "optB88-vdW": 2.14, "spread": "0.11 eV (5%)"}, "reaction_energy_eV": {"r²SCAN+rVV10": 0.7, "rev-vdW-DF2": 0.95, "optB88-vdW": 0.67, "spread": "0.28 eV (40%)"}, "vibrations": "estimated", "log10_prefactor_per_second_at_250_C": 11.9, "notes_on_the_results": {"doubts": ["By r²SCAN+rVV10 at 250 °C its H could return within a second, so its rate holds only if that H is carried off."]}}, "log10_rate_of_the_fastest_reaction_per_site_per_second": {"r²SCAN+rVV10": [-17.5, -14.6, -12.6], "rev-vdW-DF2": [-20.2, -16.8, -14.5], "optB88-vdW": [-16.9, -14.2, -12.3], "spread": [3.3, 2.6, 2.2]}, "other_reactions": [{"equation": "Ru(EtCp)₂ → C₁₄H₁₇Ru* + H*, by C–H scission, with the H going to the face's O", "doubts": ["Some of these results are doubtful; see the notes after them."], "r²SCAN+rVV10": {"reaction_energy_eV": 1.25}, "notes_on_the_results": {"doubts": ["At 250 °C its product mostly falls back.", "The search moved inhibitors by up to 1.6 Å across the face, and the energies include that. No barrier to those moves was calculated, so the layer may block more than this shows."]}}]}, "SiOCH": "It wasn't calculated, since this layer isn't shown to stay at any of these temperatures, by any of the methods."}, "precursor_on_a_layer_with_one_molecule_missing": {"O-covered Ru": {"cell": "1.76 nm², with 197 atoms in the slab and its layer, 2×2 k-points and a cutoff of 540 eV", "not_searched": ["The clean face's reaction Ru(EtCp)₂ → Ru(EtCp)* + EtCp* wasn't searched here."], "whole_molecule": {"held_by": "no bond or hydrogen bond, going by distances", "shortest_distances_Å": {"its H to the face's Ru": 2.82}, "height_of_its_Ru_above_the_undisturbed_layer's_highest_heavy_atom_Å": -0.8, "bader_charge_of_the_bound_molecule_e": -0.03, "binding_energy_eV": {"r²SCAN+rVV10": -0.87, "rev-vdW-DF2": -0.65, "optB88-vdW": -1.08, "spread": "0.43 eV (49%)"}, "vibrations": "estimated", "desorption": {"log10_prefactor_per_second_at_250_C": 18.2, "log10_rate_constant_per_second": {"r²SCAN+rVV10": [9.2, 10.9, 12.1], "rev-vdW-DF2": [11.8, "at once", "at once"], "optB88-vdW": [6.7, 9.0, 10.4], "spread": [5.1, null, null]}}}, "fastest_reaction_by_r²SCAN+rVV10_at_250_C": {"equation": "Ru(EtCp)₂ → C₁₄H₁₇Ru* + H*, by C–H scission, on the face's metal atoms", "doubts": ["Some of these results are doubtful; see the notes after them."], "sort": "scission of one of its C–H bonds on the face's metal atoms", "lengths_at_its_top_Å": {"C–H, parting": 1.63}, "barrier_eV": {"r²SCAN+rVV10": 1.1, "rev-vdW-DF2": 1.16, "optB88-vdW": 1.26, "spread": "0.16 eV (15%)"}, "top_eV": {"r²SCAN+rVV10": 0.23, "rev-vdW-DF2": 0.51, "optB88-vdW": 0.19, "spread": "0.32 eV (139%)"}, "reaction_energy_eV": {"r²SCAN+rVV10": -0.06, "rev-vdW-DF2": 0.26, "optB88-vdW": 0.03, "spread": "0.32 eV"}, "vibrations": "estimated", "log10_prefactor_per_second_at_250_C": 11.8, "notes_on_the_results": {"doubts": ["By r²SCAN+rVV10 at 250 °C its H could return within a second, so its rate holds only if that H is carried off."]}}, "log10_rate_of_the_fastest_reaction_per_site_per_second": {"r²SCAN+rVV10": [-4.5, -4.1, -3.9], "rev-vdW-DF2": [-7.8, -6.8, -6.1], "optB88-vdW": [-4.0, -3.7, -3.5], "spread": [3.8, 3.1, 2.6]}, "other_reactions": [{"equation": "Ru(EtCp)₂ → C₁₄H₁₇Ru* + H*, by C–H scission, with the H going to the face's O", "doubts": ["Some of these results are doubtful; see the notes after them."], "r²SCAN+rVV10": {"top_eV": 0.23, "reaction_energy_eV": -0.06}, "notes_on_the_results": {"doubts": ["At 250 °C its product mostly falls back.", "Its saddle wasn't followed down to the reactants and the products."]}}, {"equation": "[C₆H₆N]H* + Ru(EtCp)₂ → [C₆H₆N]Ru(EtCp)* + EtCpH, where the inhibitor's group is in square brackets", "r²SCAN+rVV10": {"reaction_energy_with_the_by_product_in_the_gas_eV": 1.55}}]}, "SiOCH": "It wasn't calculated, since this layer isn't shown to stay at any of these temperatures, by any of the methods."}, "comparison": {"about": "These are calculated steps on ideal slabs, and no forecast of whether or where a film grows, even where the methods agree. A rule that we built on such steps called 22 of 50 published cases of selective deposition rightly (44%), where always saying “no selectivity” gets 25. What follows comes from the same states as the rates above. The precursor's uptake is how often an empty site gains it for at least a second. Where the bound molecule stays that long, every collision is assumed to count, less any that a calculated saddle before that state turns back. Otherwise it's the collisions times the chance of its likeliest reaction that leaves its central atom there. It has a range where a product can fall back or carry that atom off, or where the whole molecule, if it ignored its neighbours, would fill most sites but leaves within a second, as the further step that uses that state up takes a second or no time. Where r²SCAN+rVV10 has a by-product leave within that second, its calculated exit is the further step, and gives no range. By our own criterion the inhibitor stays where a lone molecule takes the layer's form within 100 s at 100 Pa, and then can't return to the gas within a second. A form that loses an H to a metal, or an acidic one to a bare metallic nitride's N or a metal's adsorbed O (whose hop to the metal is assumed), stays instead unless it's over 0.2 eV uphill in free energy, with that H adsorbed or gone as H₂ at 0.1 Pa, and always where we lack the H's energy. The layer is then taken to be complete, unless heat removes one of its molecules, or takes one over the top of a scission on a metal (other than a β hydrogen's), within a second, which may only thin it, and the precursor then has no rate. Nor has it where a form that wouldn't last crosses such a top, or loses one of two fragments other than H, sooner than it returns to the gas. Otherwise, where no form stays the surface is taken to be clean, though a few molecules may still break there, and where only another form does, whose layer wasn't calculated, the precursor has no rate. A layer is full by our own cut-off on what a further molecule gains, and a missing molecule's site is as it was before the inhibitor came. Further bonds, cross-links and reactions of a molecule's leftover ligands are left out, and only a few sorts of loss were searched. A form that has given off a by-product is assumed not to return, though on a hydroxylated oxide it might, by taking a neighbouring OH's proton.", "the_inhibitor's_fate": {"O-covered Ru": {"note": "These leave out its decomposition, which has no calculated rate.", "r²SCAN+rVV10": ["stays unless it decomposes", "stays unless it decomposes", "stays unless it decomposes"], "rev-vdW-DF2": ["stays unless it decomposes", "stays unless it decomposes", "stays unless it decomposes"], "optB88-vdW": ["stays unless it decomposes", "stays unless it decomposes", "stays unless it decomposes"]}, "SiOCH": {"r²SCAN+rVV10": ["doesn't stay by the paths that were found", "doesn't stay by the paths that were found", "doesn't stay"], "rev-vdW-DF2": ["doesn't stay by the paths that were found", "doesn't stay by the paths that were found", "doesn't stay"], "optB88-vdW": ["doesn't stay by the paths that were found", "doesn't stay by the paths that were found", "doesn't stay"], "HSE06-D3(BJ)": ["doesn't stay by the paths that were found", "doesn't stay by the paths that were found", "doesn't stay"], "ωB97M-V": ["doesn't stay by the paths that were found", "doesn't stay by the paths that were found", "doesn't stay"]}}, "log10_of_the_precursor's_uptake_on_O-covered Ru_over_that_on_SiOCH": {"without the inhibitor": {"r²SCAN+rVV10": ["18.8 to 22.8", 18.6, 15.6], "rev-vdW-DF2": ["19.1 to 22.0", 17.8, 15.0], "optB88-vdW": ["14.4 to 18.1", 14.7, 12.4], "spread": [4.7, 3.9, 3.2]}}, "at_250_C": {"the inhibitor": "By r²SCAN+rVV10, on O-covered Ru the inhibitor stays unless it decomposes, and on SiOCH it doesn't stay by the paths that were found. On O-covered Ru the layer's form lasts only if the H that it loses is carried off. On O-covered Ru no rate is given for the layer's loss by heat or H₂. ", "without the inhibitor": "By r²SCAN+rVV10, on O-covered Ru the precursor is taken up by reacting (Ru(EtCp)₂ → C₁₄H₁₇Ru* + H*, by C–H scission, on the face's metal atoms), at about 10^4 s⁻¹. On O-covered Ru that holds only if the H that it loses doesn't return. On SiOCH the precursor is taken up by reacting (O–H* + Ru(EtCp)₂ → O–Ru(EtCp)* + EtCpH), at under 10^-10 s⁻¹. On SiOCH part of that reaction's way has no calculated top, so the rate may be too high. Its calculated uptake is at least tenfold faster on O-covered Ru by all 3 methods."}}, "run_times": {"about": "Measured hours of all the calculations that this pair draws on, most of which other records share. A card is a GPU.", "programs": ["dft", "dft", "PET-MAD-S 1.6.0", "dft-python", "simple-dftd3 1.7"], "r²SCAN+rVV10": {"core_hours": 2190.65, "card_hours": 0.04}, "rev-vdW-DF2": {"core_hours": 370.22}, "optB88-vdW": {"core_hours": 348.33}, "HSE06-D3(BJ)": {"core_hours": 0.24, "card_hours": 0.1}, "ωB97M-V": {"core_hours": 0.56, "card_hours": 0.22}, "searches, and other runs": {"core_hours": 708.79, "card_hours": 0.28}}}